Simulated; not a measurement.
{"formula": "Ce2RhN3", "space_group": "Immm", "property": "relaxed structure and formation energy", "method": {"name": "r²SCAN", "program": "dft", "known_error": "On compounds other than oxides and halides in our tests, it missed measured formation enthalpies by 0.06 eV per atom and volumes by 1.6% on average. Its competing phases and elements may have used any of our builds. Put on one zero, their energies agreed within 0.13 meV per atom in nine of ten, but about one magnetic run in fifty ended in another state."}, "notes": ["A learned potential took the relaxation's first steps, and DFT finished it. No distortion of lower symmetry was looked for, except any that an order of spins or orbitals brings, so the crystal may be unstable against one.", "The hull is built from a list of measured and predicted phases of these elements, in the same method. Most of those were relaxed by a learned potential and then loosely by DFT, which in a few left the potential's cell as it was.", "In our tests the cohesive energies of 22 transition metals missed by 0.4 eV per atom on average, and a compound carries its elements' errors in proportion.", "The states at the Fermi level are averaged over about 0.1 eV.", "A label such as N1 counts that element's sites, in the structure's order.", "The formation energy is relative to fcc Ce, fcc Rh and N₂ molecules.", "Our list of phases has no other structure of this formula, so none was compared.", "r²SCAN leaves the 4f electron of trivalent Ce at the Fermi level, which can make an insulator a metal. A partly filled 4f shell has several states in r²SCAN, and a calculation can end in one that is up to 0.1 eV per atom above the lowest."], "structure": {"cell": {"a": 3.439, "b": 3.92, "c": 12.344}, "sites": [["Ce", "4i", 0, 0, 0.3544], ["Rh", "2a", 0, 0, 0], ["N", "2d", 0.5, 0, 0.5], ["N", "4i", 0, 0, 0.1704]], "relaxed_in": "r²SCAN", "before_relaxation": {"source": "a calculated one, made by putting other elements into a structure from the Materials Project or the Crystallography Open Database and relaxing it with the learned potential PET-OMat", "space_group": "Immm", "cell": {"a": 3.451, "b": 3.916, "c": 12.427}, "sites": [["Ce", "4i", 0, 0, 0.3533], ["Rh", "2a", 0, 0, 0], ["N", "2d", 0.5, 0, 0.5], ["N", "4i", 0, 0, 0.1689]]}}, "values": {"formation_energy_eV_per_atom": -1.312, "energy_above_hull_meV_per_atom": 0, "cohesive_energy_eV_per_atom": 5.94, "band_gap_eV": 0.0, "states_at_fermi_level_per_eV_per_atom": 0.47, "unenhanced_sommerfeld_coefficient_mJ_per_K2_per_mol_of_atoms": 1.11, "density_g_per_cm3": 8.49, "volume_Å3_per_atom": 13.87, "magnetic_order": "none", "dimensions_of_bonding": 3, "is_polar": false, "nearest_neighbours_Å": {"Rh–N": 1.96, "Ce–N": 2.27}, "neighbours": {"Ce": "7 N (1 at 2.27, 2 at 2.49 and 4 at 2.63 Å), 4 Rh at 3.17 Å and 9 Ce at 3.44 to 3.92 Å", "Rh": "4 N (2 at 1.96 and 2 at 2.10 Å) and 8 Ce at 3.17 Å", "N1": "2 Rh at 1.96 Å (180° apart) and 4 Ce at 2.49 Å", "N2": "1 Rh at 2.10 Å and 5 Ce (1 at 2.27 and 4 at 2.63 Å)"}, "shortest_distances_of_other_pairs_Å": {"Rh–Rh": 3.44}, "lowest_mixture_of_other_formulas": [{"formula": "Ce3N4", "space_group": "R-3m", "share_of_atoms": 0.778, "formation_energy_eV_per_atom": -1.582, "structure_is_by_analogy": true}, {"formula": "Rh", "share_of_atoms": 0.167}, {"formula": "N2", "space_group": "Pa-3", "share_of_atoms": 0.056, "formation_energy_eV_per_atom": -0.016, "structure_is_from": "the Materials Project"}], "energy_above_that_mixture_meV_per_atom": -80}, "notes_on_the_results": {"notes": ["Through its 7 N, Ce shares faces with 2 Ce, edges with 7 Ce and 4 Rh, and corners with 6 Ce and 1 Rh. Through its 4 N, Rh shares edges with 8 Ce, and corners with 2 Ce and 2 Rh (Rh–N–Rh 180°).", "The relaxed crystal is itself among the listed phases, one built by analogy with a form of Ce₂MnN₃.", "No lower state came from starting with parallel or opposed spins."]}, "run_times": {"relaxation_and_ground_state": ["r²SCAN single point, 11 runs: from 7 s (6 atoms, 400 k-points, light settings) to 26 s (12 atoms, 196 k-points, spin-polarised, light settings) on 4 vCPUs (Intel Xeon), summing to 2.6 min.", "r²SCAN single point, 4 runs (12 atoms, spin-polarised, light settings): from 11 s (200 k-points) to 17 s (240 k-points) on 16 vCPUs (Intel Xeon), summing to 61 s.", "r²SCAN relaxation (6 atoms, 480 k-points, 6 steps): 24 s on 4 vCPUs (Intel Xeon).", "r²SCAN single point with band energies (6 atoms, 576 k-points, bands at 420 k-points): 8 s on 16 vCPUs (Intel Xeon).", "Together these used 30 vCPU-minutes."]}}